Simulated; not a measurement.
{"formula": "CdSe", "space_group": "P6_3mc", "property": "the elastic constants, and the bulk, shear and Young's moduli", "method": {"name": "small strains, starting from the crystal as relaxed in r²SCAN+rVV10", "program": "our DFT code", "run_in": "r²SCAN+rVV10", "as_run": ["Our DFT code strained the relaxed crystal, in r²SCAN+rVV10."], "in_general": "The cell is strained slightly along each independent direction, its atoms are relaxed, and the elastic constants are read from the stresses, in the ground state's own method and magnetic order. The moduli are Hill's means for a dense polycrystal at 0 K. They say how a perfect crystal gives at first, and nothing of when it yields or breaks. Our DFT code, VASP or ABINIT gives the forces and stresses, and our own scripts fit the constants to them. Outside our DFT code they also relax the atoms, and they correct VASP's stress for its cutoff."}, "notes": ["Our DFT code strained the relaxed crystal, in r²SCAN+rVV10."], "values": {"bulk_modulus_in_GPa": 54, "shear_modulus_in_GPa": 14, "Young's_modulus_in_GPa": 39}, "structure": {"cell": {"a": 4.317, "c": 7.041}, "sites": [["Cd", "2b", "1/3", "2/3", 0], ["Se", "2b", "1/3", "2/3", 0.3759]], "relaxed_in": "r²SCAN+rVV10", "starting_structure": "a measured one from the Crystallography Open Database"}, "notes_on_the_results": {"notes": ["Elastic constants in GPa (atoms relaxed under strains of about 1%, x along a and y in the plane of a and b): C₁₁ = 73.5, C₁₂ = 47.0, C₁₃ = 40.2, C₃₃ = 83.1, C₄₄ = 12.1.", "A polycrystal, by Hill's mean: bulk modulus 53.9 GPa, shear modulus 14.0 GPa, Young's modulus 38.8 GPa, Poisson's ratio 0.38."]}, "run_times": {"this_calculation": ["Our DFT code, r²SCAN+rVV10 relaxation in a fixed cell for the elastic constants, 5 runs (4 atoms, 196 k-points): from 17 s (3 steps) to 42 s (2 steps) on 4 vCPUs (Intel Xeon), summing to 2.7 min."]}}